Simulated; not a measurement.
{"material": "amorphous Ge₃₇In₂₀Se₄₃", "family": "selector and phase-change alloys", "design": {"base": "Se", "second": "In", "second_percent": 20, "third": "Ge", "third_percent": 37, "fourth": null, "fourth_percent": 0}, "nominal_atomic_percent": {"Ge": 37.0, "In": 20.0, "Se": 43.0}, "method": "One cell of this glass, which learned potentials quenched from the melt and DFT then relaxed. One cell's values scatter about the glass's. The melts were cooled under a load, which was chosen to bring six trial glasses near their measured densities. So fast a quench leaves more disorder than a real glass has, and the composition may really crystallise or unmix. VASP then calculated the cells in r²SCAN+rVV10 at one k-point, without spin. A cell counts as relaxed if no force is over 0.15 eV/Å. A learned potential proposes how the ions follow a strain or a field, and directions in which it slides are pinned. That can leave one cell's modulus a fifth too high. The moduli are Voigt's averages, an upper bound. Neighbours are counted within 0.4 Å of the sum of their covalent radii but not across four-membered rings, and their means are over the atoms. The mean bond length averages each kind of bond's median. The formation energy is from the elements' crystals and molecules, whose runs had their own cutoff and k-meshes, with no correction. The electrons' responses are plain r²SCAN's. The spectrum is of independent electrons on a finer mesh, with the empty bands raised by HSE06's shift. Tauc's line is fitted where α is 100,000 to 400,000 per cm. The index is at 1550 nm, from that spectrum alone. The index leaves out the defects' absorption, below the Tauc gap or under 0.25 eV in r²SCAN. A nearly gapless cell's index can be a fifth from the others'.", "check_against_measurements": {"summary": "Against measurements on chalcogenide films and glasses, this method's mean error, and its root-mean-square error in a change, were: density 3% low and 4% (32 cases, and 1 with no value); Young's modulus 14% low and 20% (32 cases); index 7% high and 11% (18 cases); dielectric constant κ 4% high and 24% (8 cases, and 2 with no value); Tauc gap 22% low and 29% (27 cases). Over amorphous materials of all sorts, they were 1% high and 2% for 50 bond lengths, and 1% high and 13% for 53 coordination numbers. Between like materials the Tauc gap did no better than predicting no change. There were too few cases to judge dielectric constant κ. No formation energy or thermal conductivity was compared.", "properties": {"density": {"bar": "met", "least_change_taken_as_resolved": "10%"}, "Young's modulus": {"bar": "missed, with an error in a change of 20%, against a bar of 13% and 44% for predicting no change", "least_change_taken_as_resolved": "22%"}, "refractive index": {"bar": "missed, with an error in a change of 11%, against a bar of 3.5% and 22% for predicting no change", "least_change_taken_as_resolved": "13%"}, "mean bond length": {"bar": "missed, with an error in a change of 2.7% among films, against a bar of 2% and 22% for predicting no change", "least_change_taken_as_resolved": "4%"}, "mean coordination number": {"bar": "missed, with an error in a change of 13% (15% among films), against a bar of 10% and 69% for predicting no change", "least_change_taken_as_resolved": "17%"}}, "failed": {"Tauc gap, between like materials": "an error in a change of 29%, against a bar of 9% and 24% for predicting no change"}}, "atoms_in_the_cell": {"Ge": 37, "In": 20, "Se": 43}, "density_g_per_cm3": 5.246, "youngs_modulus_gpa": 36.262, "mean_coordination": 3.18, "mean_bond_length_angstrom": 2.566, "formation_energy_ev_per_atom": -0.238, "bulk_modulus_gpa": 29.048, "shear_modulus_gpa": 14.034, "failures": [], "structure_from_the_learned_potential": {"cubic_cell_side_angstrom": 13.871, "positions_angstrom": {"Ge": [[1.35, 9.407, 0.71], [3.302, 4.927, 6.264], [7.493, 9.133, 0.937], [0.247, 6.075, 2.225], [1.515, 11.529, 13.253], [12.111, 3.77, 7.617], [11.646, 11.202, 4.61], [5.07, 10.832, 12.064], [13.245, 6.027, 7.803], [9.647, 6.928, 9.48], [12.122, 6.99, 9.899], [6.803, 1.215, 11.366], [13.564, 1.732, 7.493], [5.199, 9.209, 0.077], [8.779, 10.402, 7.117], [8.982, 9.685, 12.935], [3.939, 8.971, 5.346], [8.075, 6.726, 1.098], [6.475, 5.132, 2.181], [8.776, 12.133, 12.786], [2.839, 6.397, 2.369], [3.937, 13.034, 5.414], [9.337, 1.512, 10.887], [2.616, 2.533, 5.675], [2.91, 11.692, 11.203], [1.374, 12.242, 4.842], [6.456, 12.865, 12.498], [3.436, 8.683, 1.689], [6.103, 11.893, 4.52], [3.932, 6.604, 4.536], [8.3, 8.078, 11.222], [10.766, 3.427, 9.784], [13.583, 0.238, 5.467], [4.188, 4.832, 0.996], [6.333, 9.428, 10.428], [13.427, 11.582, 2.942], [1.844, 6.318, 7.831]], "In": [[11.432, 3.434, 3.117], [3.048, 0.088, 9.551], [7.899, 11.103, 2.649], [5.319, 5.13, 10.276], [1.203, 2.818, 3.04], [13.661, 1.055, 13.342], [7.613, 1.961, 0.771], [11.912, 11.66, 0.745], [10.278, 4.823, 13.269], [12.719, 9.131, 11.62], [6.557, 13.186, 8.101], [3.73, 1.039, 0.148], [2.612, 7.688, 11.415], [12.548, 9.865, 6.615], [6.402, 7.025, 6.951], [2.189, 4.29, 12.867], [9.958, 6.512, 4.742], [11.059, 13.037, 8.405], [7.737, 2.581, 6.215], [2.508, 8.96, 7.566]], "Se": [[0.938, 11.118, 7.034], [6.23, 9.728, 5.748], [4.764, 1.432, 5.604], [13.203, 1.011, 3.226], [9.448, 12.821, 1.154], [7.71, 11.182, 9.455], [8.729, 4.715, 9.389], [2.262, 5.476, 10.104], [8.921, 7.764, 7.343], [13.147, 0.334, 9.373], [0.078, 3.877, 0.758], [7.67, 3.225, 2.997], [1.757, 9.815, 10.125], [3.426, 10.318, 3.441], [5.455, 4.621, 7.395], [6.326, 6.604, 4.113], [12.123, 4.945, 11.328], [11.222, 13.376, 5.673], [5.53, 1.449, 9.357], [9.686, 9.934, 4.193], [0.592, 7.63, 13.14], [5.913, 2.881, 12.824], [0.17, 4.785, 4.362], [11.051, 10.421, 8.706], [1.886, 13.17, 1.062], [4.815, 7.209, 12.673], [10.016, 2.269, 13.61], [7.739, 13.126, 5.797], [12.602, 7.365, 5.931], [10.514, 3.761, 5.896], [1.973, 2.226, 8.092], [13.232, 11.83, 12.191], [2.359, 1.685, 11.875], [11.104, 9.147, 13.833], [10.384, 6.192, 1.59], [13.676, 9.192, 2.518], [9.061, 0.865, 8.451], [5.988, 13.566, 0.894], [10.399, 13.255, 11.443], [4.119, 12.158, 7.715], [7.942, 6.041, 12.58], [3.713, 2.68, 2.249], [4.956, 8.12, 8.975]]}}, "structure_relaxed_by_dft": {"cubic_cell_side_angstrom": 13.843, "positions_angstrom": {"Ge": [[1.318, 9.468, 0.576], [3.266, 4.885, 6.114], [7.48, 8.988, 1.062], [0.184, 6.199, 2.349], [1.484, 11.511, 13.035], [12.114, 3.935, 7.659], [11.629, 11.38, 4.358], [5.1, 10.597, 12.024], [13.267, 6.137, 7.683], [9.683, 6.909, 9.51], [12.149, 7.11, 9.773], [6.744, 1.032, 11.433], [13.584, 1.92, 7.445], [5.234, 9.001, 0.046], [8.697, 10.413, 7.044], [8.976, 9.678, 13.072], [3.804, 8.957, 5.245], [8.197, 6.601, 1.161], [6.462, 5.077, 2.167], [8.596, 12.105, 12.994], [2.785, 6.394, 2.244], [3.85, 12.919, 5.58], [9.288, 1.573, 11.138], [2.617, 2.43, 5.607], [3.038, 11.527, 11.118], [1.327, 12.178, 5.04], [6.262, 12.703, 12.571], [3.387, 8.673, 1.566], [5.975, 11.779, 4.626], [3.861, 6.604, 4.422], [8.385, 8.092, 11.286], [11.036, 3.383, 9.907], [13.668, 0.376, 5.479], [4.179, 4.803, 0.889], [6.375, 9.277, 10.369], [13.562, 11.871, 2.752], [1.892, 6.336, 7.734]], "In": [[11.008, 3.271, 2.94], [2.918, 0.076, 9.586], [7.694, 11.047, 2.73], [5.396, 4.856, 10.143], [1.071, 2.997, 2.891], [13.395, 1.199, 12.991], [7.61, 1.611, 0.977], [11.913, 12.097, 0.359], [10.676, 4.857, 13.339], [12.703, 9.125, 11.519], [6.556, 13.153, 8.214], [3.637, 1.078, 0.115], [2.672, 7.39, 11.45], [12.503, 9.982, 6.392], [6.548, 6.891, 6.832], [2.025, 4.349, 12.849], [9.93, 6.58, 4.75], [11.07, 13.102, 8.281], [7.925, 2.488, 6.312], [2.515, 9.005, 7.56]], "Se": [[0.849, 11.15, 7.284], [6.058, 9.683, 5.942], [4.778, 1.283, 5.607], [13.223, 1.1, 3.223], [9.081, 13.009, 1.41], [7.713, 11.102, 9.527], [8.921, 4.668, 9.475], [2.286, 5.316, 9.931], [9.003, 7.702, 7.326], [13.161, 0.421, 9.281], [13.646, 3.929, 0.688], [7.468, 3.11, 3.126], [1.923, 9.551, 10.168], [3.457, 10.317, 3.301], [5.51, 4.53, 7.182], [6.258, 6.73, 4.01], [12.364, 5.13, 11.232], [11.254, 13.511, 5.614], [5.39, 1.377, 9.46], [9.65, 10.024, 4.259], [0.541, 7.594, 13.072], [5.888, 2.657, 13.007], [0.472, 4.916, 4.5], [10.952, 10.479, 8.5], [1.557, 13.241, 0.82], [4.943, 6.942, 12.647], [10.08, 2.343, 13.824], [7.707, 12.961, 5.87], [12.567, 7.435, 5.786], [10.562, 3.955, 5.863], [2.037, 2.271, 8.081], [13.325, 11.715, 11.698], [2.301, 1.76, 11.772], [11.189, 9.277, 13.761], [10.521, 6.202, 1.765], [13.653, 9.371, 2.415], [8.966, 0.771, 8.634], [5.561, 13.276, 0.975], [10.271, 13.162, 11.711], [4.114, 12.066, 7.858], [8.21, 5.993, 12.603], [3.573, 2.655, 2.27], [5.09, 7.909, 8.874]]}}, "run_times": ["melt and quench on a learned NEP in LAMMPS, and an anneal on PET-MAD-S 1.6, 6 runs (100 atoms): 1,132 to 1,195 s each on 4 vCPUs (AMD EPYC).", "r²SCAN+rVV10 relaxation in VASP, 6 runs (100 atoms): 742 to 1,382 s each on 16 vCPUs (AMD EPYC, Intel Xeon).", "r²SCAN response to a field in VASP, 4 runs (100 atoms): 1,537 to 3,873 s each on 16 vCPUs (AMD EPYC, Intel Xeon).", "r²SCAN+rVV10 force constants in VASP, 4 runs (100 atoms): 427 to 653 s each on 16 vCPUs (AMD EPYC, Intel Xeon).", "r²SCAN+rVV10 elastic constants in VASP, 6 runs (100 atoms): 656 to 1,191 s each on 16 vCPUs (AMD EPYC, Intel Xeon).", "HSE06 levels in VASP, 4 runs (100 atoms): 141 to 218 s each on 16 vCPUs (AMD EPYC).", "r²SCAN optical spectrum in VASP, 4 runs (100 atoms): 315 to 646 s each on 16 vCPUs (AMD EPYC, Intel Xeon)."]}